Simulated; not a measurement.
{"material": "amorphous Hf₇₁Y₁₉Si₁₀ oxide", "nominal_atomic_percent": {"Hf": 24.44, "O": 65.58, "Si": 3.44, "Y": 6.54}, "how_its_cells_were_made": "The learned potential PET-MAD-S 1.6 cooled 6 melts of about 99 atoms (starting temperature 4000 to 4500 K) at 88 to 99 K/ps, with its pressure corrected to DFT's, to 45% of their starting temperature, and then to 300 K in a few ps. VASP, in r²SCAN+rVV10 without spin, then relaxed each glass's atoms and volume at 0 K. Springs kept the hot anions from pairing. So fast a quench leaves more disorder than a real glass has, and the composition may really crystallise or unmix.", "cell": "Number 1 of 6. One cell's values scatter about the glass's.", "atoms_in_the_cell": {"Hf": 24, "O": 65, "Si": 4, "Y": 6}, "structure": {"method": "A learned potential's quench, last relaxed in r²SCAN+rVV10 by our DFT code.", "cubic_cell_side_angstrom": 10.624, "positions_angstrom": {"Hf": [[10.57, 3.26, 3.5], [0.68, 8.35, 10.55], [5.03, 7.31, 6.63], [8.99, 1.14, 5.16], [5.76, 10.61, 9.67], [3.23, 2.06, 8.53], [2.53, 4.13, 6.08], [5.7, 1.29, 6.67], [6.31, 5.56, 1.07], [8.94, 5.66, 9.38], [7.51, 8.76, 5.32], [1.85, 5.66, 8.72], [3.92, 7.68, 0.09], [2.59, 9.43, 8.11], [0.03, 2.06, 8.24], [0.03, 9.71, 3.18], [6.3, 3.24, 4.13], [5.2, 4.69, 8.67], [4.83, 8.34, 3.29], [8.67, 10.04, 8.39], [8.11, 4.43, 6.62], [3.97, 3.03, 0.93], [10.03, 0.79, 0.62], [7.46, 2.65, 9.54]], "O": [[0.26, 4.86, 9.69], [2.49, 9.27, 10.09], [4.48, 10.33, 2.96], [2.99, 8.22, 1.94], [5.35, 1.44, 4.71], [7.74, 4.8, 4.58], [6.69, 1.25, 0.28], [9.76, 0.73, 7.04], [3.31, 3.86, 9.66], [0.62, 2.41, 10.24], [1.7, 3.35, 4.41], [5.77, 4.97, 3.02], [4.34, 0.12, 7.98], [10.49, 1.18, 3.76], [7.25, 4.52, 8.66], [5.34, 7.22, 1.65], [6.77, 2.95, 6.16], [8.9, 8.69, 7.01], [9.18, 5.94, 7.4], [5.21, 2.46, 2.46], [8.91, 10.29, 1.81], [1.46, 9.25, 6.42], [9.06, 1.34, 9.57], [1.3, 5.64, 6.64], [8.01, 6.22, 2.32], [1.75, 0.72, 8.35], [1.97, 10.33, 4.0], [7.07, 0.84, 8.23], [9.26, 9.74, 4.56], [7.78, 2.01, 3.61], [4.18, 4.0, 4.62], [3.95, 7.94, 8.37], [4.93, 9.43, 0.37], [10.17, 5.33, 3.72], [4.88, 6.03, 10.11], [0.66, 4.48, 1.63], [2.65, 1.95, 1.97], [3.62, 5.29, 7.48], [6.3, 8.68, 7.02], [8.77, 7.19, 4.78], [9.65, 7.37, 10.11], [1.6, 3.31, 7.72], [3.69, 8.66, 5.25], [3.61, 2.28, 6.49], [0.89, 10.27, 1.31], [8.85, 3.97, 0.03], [7.42, 6.51, 10.43], [9.91, 2.53, 1.64], [7.24, 0.16, 5.72], [10.29, 9.88, 9.66], [7.41, 9.39, 9.85], [9.58, 3.12, 5.35], [3.42, 4.74, 1.99], [3.98, 1.3, 10.35], [6.09, 5.66, 6.96], [9.08, 3.25, 7.98], [1.08, 8.01, 4.27], [5.91, 3.79, 0.12], [3.48, 6.43, 3.89], [5.38, 2.62, 8.41], [1.16, 7.62, 8.45], [2.07, 6.67, 0.03], [10.52, 7.99, 1.87], [5.91, 7.46, 4.8], [6.81, 9.06, 3.14]], "Si": [[10.5, 3.7, 0.43], [8.65, 5.92, 3.78], [4.19, 5.09, 3.39], [2.15, 9.04, 4.97]], "Y": [[3.33, 1.64, 4.01], [6.57, 0.55, 2.48], [8.18, 8.19, 1.1], [1.53, 6.4, 2.46], [3.06, 10.5, 1.28], [10.54, 7.4, 6.35]]}}, "density": {"method": "The volume that VASP's r²SCAN+rVV10 gave after the learned potential's quench.", "known_error": "It was 4% from the measured density (root mean square) in 45 oxide glasses and dense films.", "g_per_cm3": 8.27}, "thermal_conductivity": {"method": "Calculated by the harmonic theory of Allen and Feldman, in r²SCAN+rVV10 without spin, by our plane-wave PAW DFT code. That relaxed the cell's atoms again at its volume, to 0.003 eV/Å, and found its force constants by perturbation theory, at 500 eV and Γ. They were interpolated to 4×4×4 wavevectors, with the long-ranged forces of the Born charges. A mode's diffusivity sums its couplings to the others by the heat flux, and we gave that sum's delta function a Gaussian's standard deviation of 1.2 meV, which is four spacings of the lower half of the modes. The modes have Bose–Einstein statistics, and the structure is frozen at every temperature. Anharmonicity, the long free paths of sound waves, any electrons' heat and a film's interfaces are left out.", "known_error": "It usually reads low, and it failed its check on films. For about 55 bulk oxide glasses at room temperature, it gave a median 0.8 of the measured value, and 0.65 to 1.1 for eight in ten. About a quarter of those were measured as diffusivities, which we multiplied by our own heat capacities. For 19 oxide and nitride films the median was 0.8 too, but that range was 0.5 to 1.6, and it predicted the changes between one laboratory's films no better than assuming none. In–Zn and In–Ga–Zn oxides read 0.45 to 0.75, and no oxide of Hf or Zr could be checked. Other temperatures are nearly unchecked, and the cold values can be much lower still, as Si₃N₄'s was at 100 K.", "at_300_k_w_per_m_k": 0.825, "along_x_y_and_z_at_300_k_w_per_m_k": [0.812, 0.841, 0.822], "by_temperature_w_per_m_k": {"100 K": 0.393, "150 K": 0.555, "200 K": 0.676, "250 K": 0.763, "300 K": 0.825, "400 K": 0.902, "500 K": 0.945, "600 K": 0.97}}, "dielectric_response": {"method": "Perturbation theory in r²SCAN+rVV10 by our DFT code, on a shifted 2×2×2 mesh, with the ions' part from the harmonic modes at Γ. One soft mode can dominate that part in a cell.", "known_error": "These weren't themselves checked against measurements. In 356 oxide cells both constants were a median 2% above those of a method in VASP, whose static constant erred by about 25% against measured oxides. That one was 1.6 to 1.8 times too high for five of nine films with much La or Zr, and only 0.4 to 0.6 of the four highest measured constants, those of Nb₂O₅, SrTa₂O₆, LaLuO₃ and a bismuth borate.", "electronic_dielectric_constant": 4.17, "static_dielectric_constant": 20.1, "mean_born_charges_e": {"Hf": 4.91, "O": -2.39, "Si": 3.45, "Y": 3.94}}, "run_times": ["r²SCAN+rVV10 relaxation, perturbation theory with a field and Allen–Feldman sums in our DFT code (99 atoms): 687 s on 16 vCPUs (AMD EPYC)."]}